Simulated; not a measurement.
{"formula": "Sc2TiInC", "space_group": "P4/mmm", "property": "Bader charges", "method": {"name": "r²SCAN, with Bader's analysis of the density", "program": "our DFT code", "known_error": "In our tests on over 100 crystals, our DFT code's and VASP's mean charges of an element differed by 0.01 e in the median, and by about 0.3 e at most, in perchlorates, where our DFT code's match a calculation with all the electrons."}, "notes": ["A Bader charge is not an oxidation state: in a salt it's usually smaller, and in an alloy it also counts how the atoms share the space.", "Our own script averages the atoms' charges, and gives any maximum of the density on a bond between two like atoms of a non-metal or metalloid to those atoms.", "Electrons between the atoms, as in an electride, count as an atom's unless the density has a maximum there."], "caution": "The crystal's structure or ground state is in some doubt; see the notes after the results.", "values": {"mean_charges_e": {"Sc": 1.53, "Ti": 1.26, "In": -1.98, "C": -2.35}, "mean_basin_volumes_Å3": {"Sc": 11.3, "Ti": 12.7, "In": 35.3, "C": 16.6}}, "structure": {"cell": {"a": 4.513, "c": 4.283}, "sites": [["Sc", "2e", 0, 0.5, 0.5], ["Ti", "1a", 0, 0, 0], ["In", "1c", 0.5, 0.5, 0], ["C", "1b", 0, 0, 0.5]], "relaxed_in": "r²SCAN", "starting_structure": "a calculated one from the Alexandria database"}, "ground_state": {"method": "r²SCAN", "program": "our DFT code", "energy_above_hull_meV_per_atom": 32, "magnetic_order": "antiferromagnetic", "kind_of_order_is_decided_in_this_method": false}, "notes_on_the_results": {"notes": ["The remaining notes are on the crystal's structure and ground state.", "The magnetic order is undecided, since the lowest states are too close to rank with confidence. Only some starts reach its moments, and DFT often gives such a metal moments that the real one lacks, so this one's may not be real."]}, "run_times": {"this_property": ["Our DFT code, r²SCAN single point with Bader charges (10 atoms, 512 k-points, spin-polarised): 25 s on 16 vCPUs (AMD EPYC)."]}}